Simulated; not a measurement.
{"formula": "Na2CeSnI8", "space_group": "P2/m", "property": "magnetic ground state among collinear orders", "method": {"name": "r²SCAN+rVV10", "program": "dft", "known_error": "On compounds of Ce, Yb and the actinides in our tests, it told rightly whether a magnet has a net moment or is an antiferromagnet in 29 of 41, and gave moments to 30 of 43 that have no magnetic order. Its competing phases and elements may have used any of our builds. Put on one zero, their energies agreed within 0.13 meV per atom in nine of ten, but about one magnetic run in fifty ended in another state."}, "notes": ["The moments are spins alone, and a site's is that within a sphere whose radius is about 0.4 of its atom's shortest bond.", "The values with spin–orbit coupling rest on a further run, with no atom moved and the spins started along c. All the others leave it out. A small change in Ce's spin doesn't show that the coupling matters little.", "The polarisation is averaged over about 0.1 eV.", "r²SCAN leaves the 4f electron of trivalent Ce at the Fermi level, which can make an insulator a metal. A partly filled 4f shell has several states in r²SCAN, and a calculation can end in one that is up to 0.1 eV per atom above the lowest.", "Without a U, r²SCAN+rVV10 can turn an insulating oxide or halide with moments into a metal.", "r²SCAN+rVV10 can give a metal moments that are too large, or that the real one lacks, and can choose the wrong order.", "The moment on Ce is the spin alone, without the orbital moment, which opposes the spin and is usually larger."], "caution": "Some of these results are doubtful; see the notes after them.", "structure": {"cell": {"a": 7.037, "b": 9.209, "c": 7.495, "beta": 92.83}, "sites": [["Na", "2i", 0, 0.2505, 0], ["Ce", "1g", 0.5, 0, 0.5], ["Sn", "1h", 0.5, 0.5, 0.5], ["I", "2m", 0.2496, 0, 0.1567], ["I", "2n", 0.2441, 0.5, 0.1667], ["I", "4o", 0.2585, 0.252, 0.6521]], "relaxed_in": "r²SCAN+rVV10", "starting_structure": "a calculated one from the Alexandria database"}, "values": {"magnetic_order": "ferromagnetic", "kind_of_order_is_decided_in_this_method": false, "net_moment_μB_per_formula_unit": 0.79, "magnetisation_T": 0.019, "site_moments_μB": {"Ce": 0.8}, "spin_polarisation_at_fermi_level_percent": 58, "with_spin_orbit": {"sizes_of_spin_moments_μB": {"Ce": 0.79}, "net_spin_moment_μB_per_formula_unit": 0.76}, "without_it_on_the_same_k_points": {"sizes_of_spin_moments_μB": {"Ce": 0.8}, "net_spin_moment_μB_per_formula_unit": 0.77}, "list_of_orders": [{"order": "spins opposed in all of the Ce–Ce pairs at 7.04 Å, none at 7.50 Å and none at 9.21 Å", "energy_meV_per_magnetic_atom": -0.4}, {"order": "parallel spins", "energy_meV_per_magnetic_atom": 0}, {"order": "spins opposed in none of the Ce–Ce pairs at 7.04 Å, all at 7.50 Å and none at 9.21 Å", "energy_meV_per_magnetic_atom": 0.1}, {"order": "spins opposed in all of the Ce–Ce pairs at 7.04 Å, all at 7.50 Å and all at 9.21 Å (0.6 μB on Ce)", "energy_meV_per_magnetic_atom": 2.9}]}, "ground_state": {"method": "r²SCAN+rVV10", "program": "dft", "energy_above_hull_meV_per_atom": 73}, "notes_on_the_results": {"notes": ["By their coarse meshes of k-points, the list's energies can be several meV off.", "The magnetic order is undecided, since the lowest states are too close to rank with confidence. The values are for one of them.", "This is the lowest state found from nine collinear starts. The list's distances and energies, per Ce, are from rougher runs with fewer k-points, on the structure relaxed from parallel spins. The differences below zero are too small for those runs to tell, and the lowest had no final run. The list leaves out further states, from +3.4 up.", "The ground state's Fermi level lies about 0.3 eV below a gap of about 0.6 eV, with 1 hole between them for every 12 atoms. It isn't a half-metal: the majority spin has a gap of 0.62 eV, but the Fermi level lies 0.28 eV below it."]}}